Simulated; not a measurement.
{"formula": "ZrFeIrIn", "space_group": "F-43m", "property": "plasma frequency and Fermi velocity", "method": {"name": "r²SCAN", "program": "The DFT code and BoltzTraP2 26.3.1", "known_error": "In our tests on 28 metals, its plasma frequencies missed the measured ones by 13% in the median and were mostly too high, most of all in the magnets Fe and FeSn, at 1.7 and 2.6 times the measured."}, "notes": ["BoltzTraP2 interpolated the bands from 629 irreducible k-points. The sums over the Fermi surface are at 300 K, without spin–orbit coupling, averaged over magnetic domains. The plasma frequency is Drude's, unscreened. All electrons are taken to have one mean free path λ, which isn't calculated. Correlations that make electrons heavier are left out.", "These are the figures of the magnetic order that is given, and can change much with that order.", "The remaining notes are on the crystal's structure and ground state.", "r²SCAN puts the magnetic metals Cr, Fe and Co too low in energy beside many of their compounds, so one that has been made can seem unstable, most of all where that element is among its competing phases.", "r²SCAN can give a metal moments that are too large, or that the real one lacks, and can choose the wrong order."], "caution": "The crystal's structure or ground state is in some doubt; see the notes after the results.", "structure": {"cell": {"a": 6.47}, "sites": [["Zr", "4a", 0, 0, 0], ["Fe", "4c", 0.25, 0.25, 0.25], ["Ir", "4d", 0.75, 0.75, 0.75], ["In", "4b", 0.5, 0.5, 0.5]], "relaxed_in": "r²SCAN", "starting_structure": "a calculated one from the Alexandria database"}, "values": {"plasma_frequency_eV": 3.21, "rms_fermi_velocity_1e5_m_per_s": 4.44, "resistivity_times_mean_free_path_1e-16_ohm_m2": 22.3}, "ground_state": {"method": "r²SCAN", "program": "dft", "energy_above_hull_meV_per_atom": 132, "magnetic_order": "antiferromagnetic"}, "notes_on_the_results": {"notes": ["On their own k-mesh, these sums have 0.34 states per eV and atom at the Fermi level.", "The remaining notes are on the crystal's structure and ground state.", "In its magnetic order, a distortion strains the crystal by up to 1.3% and shifts atoms by up to 0.01 Å, which is averaged out in the structure that is given.", "The search for the ground state has two passes, and its times and messages cover both. That descent is used where it ends clearly lower. The competing phases had no such descent, so a magnetic one may have a lower state too, which would raise the crystal against it.", "The filling of the orbitals can lower the symmetry, and so split sites and k-points that would be equivalent. The space group, polarity and names of k-points here are those of the structure with any slight distortion averaged out. To within 0.01 Å, the relaxed atoms themselves have the space group Imm2."]}, "run_times": {"this_property": ["r²SCAN single point with band energies, 5 runs (8 atoms, 640 k-points, spin-polarised): from 1.9 min (bands at 260 k-points) to 4.7 min (bands at 320 k-points) on 4 vCPUs (Intel Xeon), summing to 17 min.", "BoltzTraP2, band interpolation and Boltzmann transport, 3 runs (8 atoms, 8 bands): from 9 s (96 irreducible k-points) to 9 s (629 irreducible k-points) on 4 vCPUs (AMD EPYC), summing to 27 s.", "Together these used 71 vCPU-minutes."]}}